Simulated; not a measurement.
{"formula": "Ca2NiPt4Ga3", "space_group": "P-4m2", "property": "magnetic moments under pressure", "method": {"name": "r²SCAN, from cells of slightly less and more volume with the shape and atoms relaxed, at 0 K", "program": "dft", "known_error": "In our tests of r²SCAN on three strongly magnetic metals, the net moment's fall with pressure was within 12% of the measured one in two of them, but three times too small in YFe₂, and in 29 crystals whose d ln m/d ln V was 1 or more, another meta-GGA found no magnetic order in half, and typically differed by a factor of two in the rest."}, "notes": ["The values leave out spin–orbit coupling."], "caution": "The crystal's structure or ground state is in some doubt; see the notes after the results.", "structure": {"cell": {"a": 4.088, "c": 10.789}, "sites": [["Ca", "2g", 0, 0.5, 0.2409], ["Ni", "1a", 0, 0, 0], ["Pt", "1c", 0.5, 0.5, 0.5], ["Pt", "1d", 0, 0, 0.5], ["Pt", "2g", 0, 0.5, 0.8626], ["Ga", "1b", 0.5, 0.5, 0], ["Ga", "2g", 0, 0.5, 0.6361]], "relaxed_in": "r²SCAN", "starting_structure": "a calculated one from the Alexandria database"}, "values": {"log_moment_slope_with_log_volume": null, "hydrostatic_bulk_modulus_GPa": 122}, "ground_state": {"method": "r²SCAN", "program": "dft", "energy_above_hull_meV_per_atom": 54, "magnetic_order": "ferromagnetic", "kind_of_order_is_decided_in_this_method": false}, "notes_on_the_results": {"notes": ["With 2% less and more volume (steps of 0.02 in ln V), and the shape and atoms relaxed, in the same magnetic order, the pressure changes by +2.58 and −2.32 GPa, which is a bulk modulus of 122 GPa. Each 1% of volume changes a by 0.42% and c by 0.16%.", "The moments are too weak for a slope, at 0.027 μB per atom. From the squeezed cell to the stretched one, the integral of the spin density's size is 0.000, 0.027 and 0.049 μB per atom.", "The remaining notes are on the crystal's structure and ground state.", "The magnetic order is undecided, since the lowest states are too close to rank with confidence. DFT often gives a metal weak moments that the real one lacks, so this one's may not be real."]}, "run_times": {"this_property": ["r²SCAN relaxation in a fixed cell, 6 runs (10 atoms, 486 k-points, spin-polarised): from 20 s (1 step) to 99 s (3 steps) on 16 vCPUs, summing to 5.9 min."]}}